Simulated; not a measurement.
{"formula": "CuAuSeS3", "space_group": "P2_1/m", "property": "large polarons", "method": {"name": "r²SCAN, by Fröhlich's model and Feynman's solution of it, from the band masses, the Born charges and the vibrations at Γ", "program": "dft", "known_error": "In our tests on six simple semiconductors and halides, the electrons' coupling lay within 20% of the value that follows from measurements in five (listed by Devreese, arXiv:cond-mat/0004497) and was half of it in CuCl (whose measured phonon we took from memory), and holes, edges of d or f bands and compounds of Pb, Bi or Po weren't tested."}, "notes": ["Spin–orbit coupling is left out. Where an edge is made of the levels of Au or Se, other than s levels, it can change that carrier's mass severalfold, and the other values change with the mass.", "Masses are in electron masses, at the polar phonons' energy from each band edge, and α is the Fröhlich coupling. The model leaves out short-range forces, which can trap a carrier whatever its α.", "Here k is in the reciprocal vectors of the cell that is given.", "The remaining notes are on the crystal's structure and ground state.", "r²SCAN puts Cu's and Ag's filled d levels too high, so such a compound's gap is typically 0.6 to 1.1 eV too narrow, and can close."], "caution": "Some of these results are doubtful; see the notes after them.", "structure": {"cell": {"a": 4.621, "b": 6.937, "c": 7.746, "beta": 96.67}, "sites": [["Cu", "2e", 0.4333, 0.25, 0.3497], ["Au", "2a", 0, 0, 0], ["Se", "2e", 0.6463, 0.25, 0.0762], ["S", "2e", 0.5919, 0.25, 0.6392], ["S", "4f", 0.1271, 0.5137, 0.3071]], "relaxed_in": "r²SCAN", "starting_structure": "a calculated one from the Open Quantum Materials Database"}, "values": {"electron_frohlich_coupling": 0.161, "electron_polaron_binding_meV": 3.1, "electron_polaron_mass_m_e": 0.86, "hole_frohlich_coupling": 0.169, "hole_polaron_binding_meV": 3.3, "hole_polaron_mass_m_e": 1.2, "mean_longitudinal_polar_phonon_meV": 19}, "ground_state": {"method": "r²SCAN", "program": "dft", "energy_above_hull_meV_per_atom": 47, "magnetic_order": "none"}, "notes_on_the_results": {"notes": ["ε∞ is 12.38 and ε₀ is 13.3, and 1/ε∞ − 1/ε₀, as a mean over directions, is 0.00521. The longitudinal polar modes that screen most lie between 12 and 41 meV. One mean stands for them only roughly.", "Electrons, at Γ: the conductivity mass is 0.84, and α uses ⟨√m⟩² = 1.0. Summed over the polar modes, α is 0.16, and with a mean phonon of 19 meV the length √(ħ/2mω) is 13.8 Å. The polaron is bound by 3.1 meV, and its mass is 0.86. With the band's anisotropy, the coupling is taken to add to the polaron's mass as α = 0.19 would in a round band. By direction and band, the masses run from about 0.38 to 4.3 or more, so one mass stands for them only roughly.", "Holes, at a point near k = (0.44, 0, 0.14): the conductivity mass is 1.1, and α uses ⟨√m⟩² = 1.3. Summed over the polar modes, α is 0.17, and with a mean phonon of 19 meV the length √(ħ/2mω) is 12.3 Å. The polaron is bound by 3.3 meV, and its mass is 1.2. By direction and band, the masses run from about 0.57 to 2.7 or more, so one mass stands for them only roughly. Another valley at a point near k = (0.5, 0.48, 0), 0.10 eV further from the gap, is left out.", "With so narrow a calculated gap, ε∞ and a light band's mass can be far off, and the polarons' values with them."]}, "run_times": {"this_property": ["r²SCAN DFPT Γ-point phonons, permittivity and Born charges with their ground state (12 atoms, 90 k-points, further k-points of its own for the field's response): 3.1 min on 16 vCPUs (Intel Xeon).", "r²SCAN single point with band energies, 2 runs (12 atoms, 90 k-points): 14 s (bands at 105 k-points) and 20 s (bands at 197 k-points) on 16 vCPUs (Intel Xeon).", "r²SCAN single point with band energies, 3 runs (12 atoms, 90 k-points): from 30 s (bands at 1 k-point) to 33 s (bands at 10 k-points) on 4 vCPUs (Intel Xeon), summing to 94 s.", "Together these used 66 vCPU-minutes."]}}